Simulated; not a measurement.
{"formula": "Tl3IrF7", "space_group": "Cm", "property": "phonon spectrum", "method": {"name": "harmonic phonons by finite displacements in r²SCAN+rVV10", "program": "The DFT code for the forces and phonopy 4.13 for the interpolation, with our own scripts for the force constants and sums"}, "notes": ["The force constants are from frozen waves at 6 distinct wavevectors, on a superlattice that is at least 11 Å across.", "The LO–TO splitting is from Born charges and ε∞ found by perturbation theory with PBEsol+U, on the crystal as relaxed in PBEsol+U, with a U of 2.5 eV on Ir, so the longitudinal modes and the highest frequency are less sure than the rest.", "The optical frequencies at Γ are without the shift of the longitudinal modes.", "The zone's boundary is listed only where a wave doubles the cell.", "The dispersion's lines are in the reciprocal axes of the conventional cell, and run from Γ up to the wave that doubles the primitive cell. A point with * is interpolated, which is least sure for the lowest branches, and can make a real mode imaginary. At ζ = 0 the longitudinal modes have their shift for that direction.", "A negative frequency is an imaginary one.", "Wavevectors q are in the reciprocal axes of the conventional cell.", "The vibrations are calculated without spin–orbit coupling, which can shift them with such heavy atoms.", "The remaining notes are on the crystal's structure and ground state.", "Without a U, the gap in r²SCAN+rVV10 of a compound with moments on an open d shell can be several times too narrow.", "The magnetic orders were compared without spin–orbit coupling, which is strong on Ir, and can change which is lowest.", "r²SCAN+rVV10 can choose the wrong magnetic order, or give one to a crystal that really has none."], "caution": "Some of these results are doubtful; see the notes after them.", "values": {"has_imaginary_modes": null, "most_imaginary_frequency_cm-1": null, "most_imaginary_at": null, "highest_frequency_cm-1": null, "optical_frequencies_at_gamma_cm-1": null, "highest_longitudinal_frequency_at_gamma_cm-1": null, "frequencies_at_zone_boundary_cm-1": null, "dispersion_cm-1": null, "density_of_states": null, "mean_frequency_cm-1": null, "zero_point_energy_meV_per_atom": null, "vibrational_entropy_J_per_K_mol_atoms": null, "isochoric_heat_capacity_J_per_K_mol_atoms": null}, "structure": {"cell": {"a": 8.318, "b": 8.142, "c": 6.811, "beta": 117.64}, "sites": [["Tl", "2a", 0, 0, 0], ["Tl", "4b", 0.0011, 0.2497, 0.5396], ["Ir", "2a", 0.5032, 0, 0.0613], ["F", "2a", 0.0399, 0, 0.3649], ["F", "2a", 0.3646, 0, 0.2246], ["F", "2a", 0.6442, 0, 0.904], ["F", "4b", 0.1519, 0.3242, 0.2585], ["F", "4b", 0.3495, 0.1742, 0.8684]], "relaxed_in": "r²SCAN+rVV10", "starting_structure": "a calculated one from the Alexandria database"}, "ground_state": {"method": "r²SCAN+rVV10", "program": "dft", "energy_above_hull_meV_per_atom": 45, "magnetic_order": "antiferromagnetic"}, "notes_on_the_results": {"notes": ["Harmonic force constants are symmetric, but those from this crystal's frozen waves depart from that by up to 0.76 eV/Å², where under 0.01 is usual. So the waves' forces are unsound, perhaps because the electrons didn't keep one state as the atoms moved, and they don't show whether the crystal would distort. None of the spectrum's numbers counts as a value.", "There are imaginary modes at 6 of the 6 wavevectors that were calculated. The lowest calculated mode is 530i cm⁻¹ at the zone-boundary point q = (1, 0, 0). It has 100% of its kinetic energy on F. F moves furthest.", "The sums over the modes don't count as values, since they need every mode to be real. With every imaginary mode, which is 6.8% of all, taken as a real one of the same size, the sums over the zone give a mean frequency of 196 cm⁻¹, a zero-point energy of 36.5 meV per atom, and at 298 K an entropy of 39.2 and a heat capacity of 22.3 J/(K·mol of atoms). The lowest gap in the spectrum runs from 294 to 447 cm⁻¹.", "In a magnet with a gap, an imaginary mode of over half the spectrum's highest frequency may mean that the electrons' calculated state is itself unstable, or nearly so, to another order of charges or orbitals. Its size may then be far off, and it needn't show that the real crystal distorts.", "The forces are those of its calculated antiferromagnetic order at 0 K.", "The remaining notes are on the crystal's structure and ground state.", "Spin–orbit coupling takes the ground state's largest spin moment from 0.49 to 0.31 μB."], "on_the_method": {"known_error": "This calculation's forces are unsound, so the errors that the method had in our tests don't apply to it."}}, "run_times": {"this_property": ["r²SCAN+rVV10 single point, 162 runs (spin-polarised): from 82 s (22 atoms, 144 k-points) to 27 min (44 atoms, 72 k-points) on 16 vCPUs (Intel Xeon), summing to 29 h.", "PBEsol+U single point, 4 runs (22 atoms, spin-polarised): from 12 s (16 k-points, light settings) to 49 s (24 k-points) on 4 vCPUs (Intel Xeon), summing to 96 s.", "PBEsol+U single point (22 atoms, 128 k-points, spin-polarised): 35 s on 16 vCPUs (Intel Xeon).", "PBEsol+U search for the lowest filling of the orbitals, 2 runs (22 atoms, 9 k-points, spin-polarised, light settings): 16 to 92 s each on 4 vCPUs (Intel Xeon).", "PBEsol+U relaxation, 2 runs (22 atoms, spin-polarised): 23 s (96 k-points, 2 steps) and 61 s (48 k-points, 10 steps) on 16 vCPUs (Intel Xeon).", "PBEsol+U single point with band energies, 2 runs (22 atoms, 96 k-points, spin-polarised): 21 s (bands at 12 k-points) and 52 s (bands at 107 k-points) on 16 vCPUs (Intel Xeon).", "PBEsol+U DFPT permittivity and Born charges with their ground state (22 atoms, 96 k-points, 256-point k-mesh for the field's response in a reduced basis, spin-polarised): 9.7 min on 32 vCPUs (Intel Xeon).", "phonopy, phonon spectrum and thermal properties from given force constants (11 atoms): 4 s on 4 vCPUs (AMD EPYC).", "phonopy, phonon density of states from given force constants (11 atoms): 3 s on 4 vCPUs (AMD EPYC).", "phonopy, phonon dispersion from given force constants (11 atoms): 1 s on 4 vCPUs (Intel Xeon).", "Together these used 478 vCPU-hours."]}}